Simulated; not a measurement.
{"formula": "Hf2FePtBi2", "space_group": "I-42d", "property": "Mössbauer parameters", "of": {"nucleus": "57Fe"}, "method": {"name": "r²SCAN", "program": "dft", "known_error": "In our tests its isomer shifts missed 37 measured ones by 0.07 mm/s on average, and its splittings were typically a quarter off, but far more in FeSi, FeP and FeSe and where d orbitals are nearly degenerate."}, "notes": ["The parameters are for atoms at rest. Velocities are for the γ ray of 14.41 keV. The splitting has the sign of eQVzz, for the excited level's tabulated quadrupole moment Q of +160 mb (Stone, IAEA, INDC(NDS)-0833, 2021).", "The isomer shift is against α-iron, at room temperature, from the density at the nucleus by a straight line that is fitted to the measured shifts of 37 sites.", "Spin–orbit coupling is left out, which can move the gradients at and beside Hf, Pt and Bi. In our tests it moved some heavy elements' by next to nothing, and Bi's in Bi₂Se₃ by over half.", "The remaining notes are on the crystal's structure and ground state.", "r²SCAN puts the magnetic metals Cr, Fe and Co too low in energy beside many of their compounds, so one that has been made can seem unstable, most of all where that element is among its competing phases.", "Without spin–orbit coupling, the gap in r²SCAN of a compound of Pb, Bi or Po can be far wider than the real one, as it is in PbTe and Bi₂Te₃."], "values": {"sites": {"Fe": {"isomer_shift_mm_per_s": 0.26, "quadrupole_splitting_mm_per_s": 0.07, "Vzz_1e21_V_per_m2": 0.4, "asymmetry": 0, "Vzz_axis": "along c"}}}, "structure": {"cell": {"a": 6.345, "c": 12.552}, "sites": [["Hf", "8d", 0.2452, 0.25, 0.125], ["Fe", "4a", 0, 0, 0], ["Pt", "4b", 0, 0, 0.5], ["Bi", "8d", 0.773, 0.25, 0.125]], "relaxed_in": "r²SCAN", "starting_structure": "a calculated one from the Open Quantum Materials Database"}, "ground_state": {"method": "r²SCAN", "program": "dft", "energy_above_hull_meV_per_atom": 111, "magnetic_order": "none"}, "notes_on_the_results": {"notes": ["By Löwdin's projections, Fe's d orbitals hold 7.19 electrons, and dxy + dx²−y² − (dxz + dyz)/2 − dz² is +0.02, with z along the axis of Vzz. These counts move charge from anions to cations, so they compare only between sites with like neighbours, and to about 0.03 electron. A positive imbalance makes Vzz more positive, but uneven p orbitals, which aren't counted, often outweigh it."]}, "run_times": {"this_property": ["r²SCAN single point with electric field gradients (12 atoms, 147 k-points): 54 s on 4 vCPUs (Intel Xeon).", "r²SCAN single point (12 atoms, 147 k-points): 45 s on 4 vCPUs (Intel Xeon).", "Together these used 6.6 vCPU-minutes."]}}